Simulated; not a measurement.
{"formula": "ZnSnAs2", "space_group": "I-42d", "property": "core-level shift in X-ray photoemission", "of": {"line": "As 3d", "reference": "arsenic, in space group 166"}, "method": {"name": "r²SCAN without spin–orbit coupling, with a core electron taken out of one atom in a supercell of 64 atoms, and the valence electrons relaxed (ΔSCF). Our own script subtracts the reference crystal's result", "program": "VASP 6.6.1, with our DFT code and pydefect 0.10.1 for a charged supercell's images", "known_error": "In our tests on 31 lines of mostly covalent crystals with a gap and no oxygen or halogen, it missed the measured shifts by 0.3 eV on average, usually too high, and by about 0.9 in diamond, AlN and ZnS, while in ionic oxides most shifts were about 1 eV too high."}, "notes": ["The hole leaves the supercell charged. The screening part includes a correction of +0.13 eV for its periodic images, with the electrons' permittivity of 13.7 that our DFT code gives in r²SCAN.", "Counted from the valence band's top, as the known error's measurements of such crystals are too, a shift tells as much of that top as of the atom's charge. Counted from the Fermi level, as most spectra are, the line would lie higher by up to that top's real distance from the conduction band. The top is r²SCAN's, whose error differs between kinds of state, so a small shift between two crystals with unlike tops may be the functional's.", "A positive shift is a higher binding energy than the reference's. The initial-state part is from the level's depth in the ground state, and the screening part is positive where the hole is screened less well than in the reference. Satellites, vibrations and surfaces are left out.", "The level's depth is from the crystal's own cell, and the screening part from two runs of the supercell with the same settings, with the hole and without. There the hole's atom is a species of its own, and the others may have softer PAW files.", "The reference was calculated at its measured structure.", "The remaining notes are on the crystal's structure and ground state.", "The ground state's two gaps alone don't show whether spin–orbit coupling has inverted the bands.", "With spin–orbit coupling a gap in r²SCAN+rVV10 is usually too narrow, unless the bands are inverted, so it needn't be nearer the real one than the gap without."], "caution": "Some of these results are doubtful; see the notes after them.", "structure": {"cell": {"a": 5.838, "c": 11.718}, "sites": [["Zn", "4a", 0, 0, 0], ["Sn", "4b", 0, 0, 0.5], ["As", "8d", 0.2261, 0.25, 0.125]], "relaxed_in": "r²SCAN+rVV10", "starting_structure": "a measured one from the Crystallography Open Database"}, "values": {"binding_energy_from_the_valence_band_top_eV": 40.52, "binding_energy_shift_eV": -1.18, "initial_state_part_eV": -1.36, "screening_part_eV": 0.18, "counted_from": "the valence band's top", "reference_counted_from": "the Fermi level"}, "ground_state": {"method": "r²SCAN+rVV10", "program": "our DFT code", "energy_above_hull_meV_per_atom": 0, "magnetic_order": "none"}, "notes_on_the_results": {"notes": ["In the supercell of the reference, arsenic, the hole raises the Fermi level by 0.2 eV, so these energies may all be too low by up to that much.", "The remaining notes are on the crystal's structure and ground state.", "In r²SCAN+rVV10, a gap as narrow as this crystal's is often half the real one, or less."]}, "run_times": {"this_property": ["Our DFT code, r²SCAN DFPT permittivity and Born charges with their ground state (8 atoms, 144 k-points, further k-points of its own for the field's response): 67 s on 16 vCPUs (AMD EPYC).", "pydefect, image-charge correction: 2 s on 4 vCPUs (AMD EPYC).", "Its runs, timed or not, include those on its reference."]}}